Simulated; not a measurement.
{"formula": "SrIr2In2", "space_group": "P2_1/m", "property": "Mössbauer parameters", "of": {"nucleus": "193Ir"}, "method": {"name": "r²SCAN", "program": "dft", "known_error": "These runs use's own PAW data, which differ from the ground state's."}, "notes": ["Spin–orbit coupling is left out, which can move the gradients at and beside Ir and In. In our tests it moved some heavy elements' by next to nothing, and Bi's in Bi₂Se₃ by over half."], "caution": "The crystal's structure or ground state is in some doubt; see the notes after the results.", "structure": {"cell": {"a": 4.678, "b": 4.403, "c": 11.112, "beta": 95.66}, "sites": [["Sr", "2e", 0.1975, 0.25, 0.251], ["Ir", "2e", 0.2814, 0.25, 0.6337], ["Ir", "2e", 0.8656, 0.25, 0.9981], ["In", "2e", 0.3426, 0.25, 0.8767], ["In", "2e", 0.7513, 0.25, 0.5045]], "relaxed_in": "r²SCAN", "starting_structure": "a calculated one from the Alexandria database"}, "values": {"sites": {"Ir1": {"isomer_shift_mm_per_s": 0.47, "quadrupole_splitting_mm_per_s": -1.61, "Vzz_1e21_V_per_m2": -10.3, "asymmetry": 0.24, "Vzz_axis": "towards a neighbouring In"}, "Ir2": {"isomer_shift_mm_per_s": 0.91, "quadrupole_splitting_mm_per_s": 0.75, "Vzz_1e21_V_per_m2": 4.57, "asymmetry": 0.64, "Vzz_axis": "at 69° to its shortest bond (to Ir)"}}, "mean_isomer_shift_mm_per_s": 0.69}, "ground_state": {"method": "r²SCAN", "program": "dft", "energy_above_hull_meV_per_atom": 56, "magnetic_order": "none"}, "notes_on_the_results": {"notes": ["The parameters are for atoms at rest. Velocities are for the γ ray of 73 keV. The splitting has the sign of eQVzz, for the ground level's tabulated quadrupole moment Q of +751 mb (Stone, IAEA, INDC(NDS)-0833, 2021). A site's number counts its element's sites in the structure's order.", "By Löwdin's projections in the DFT code, Ir1's d orbitals hold 8.31 electrons, and dxy + dx²−y² − (dxz + dyz)/2 − dz² is +0.04, with z along the axis of Vzz; Ir2's d orbitals hold 8.09 electrons, and dxy + dx²−y² − (dxz + dyz)/2 − dz² is −0.11, with z along the axis of Vzz. These counts move charge from anions to cations, so they compare only between sites with like neighbours, and to about 0.03 electron. A positive imbalance makes Vzz more positive, but uneven p orbitals, which aren't counted, often outweigh it.", "The isomer shift is against Ir metal, from the density at the nucleus by a straight line that is fitted to the measured shifts of 7 sites. So few sites make the known error itself unsure, and five of them are complex ions, which we calculated in salts of our own choice.", "The remaining notes are on the crystal's structure and ground state.", "The crystal lies 56 meV per atom above another structure of this formula, one from OQMD in space group I4/mmm."]}, "run_times": {"this_property": ["r²SCAN single point with electric field gradients (10 atoms, 1,848 k-points): 2.0 min on 16 vCPUs (Intel Xeon).", "r²SCAN single point with electric field gradients on a coarser k-mesh as a check (10 atoms, 840 k-points): 2.4 min on 4 vCPUs (Intel Xeon).", "r²SCAN single point (10 atoms, 384 k-points): 18 s on 16 vCPUs (Intel Xeon).", "Together these used 46 vCPU-minutes."]}}